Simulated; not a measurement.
{"formula": "V3Cr8Al", "space_group": "P3m1", "property": "relaxed structure and formation energy", "method": {"name": "r²SCAN", "program": "dft", "known_error": "On alloys and other crystals with few anions or none in our tests, it missed measured formation enthalpies by 0.05 eV per atom and volumes by 1.5% on average. Its competing phases and elements may have used any of our builds. Put on one zero, their energies agreed within 0.13 meV per atom in nine of ten, but about one magnetic run in fifty ended in another state."}, "notes": ["A learned potential took the relaxation's first steps, and DFT finished it. No distortion of lower symmetry was looked for, except any that an order of spins or orbitals brings, so the crystal may be unstable against one.", "The hull is built from a list of measured and predicted phases of these elements, in the same method. Most of those were relaxed by a learned potential and then loosely by DFT, which in a few left the potential's cell as it was.", "In our tests the cohesive energies of 22 transition metals missed by 0.4 eV per atom on average, and a compound carries its elements' errors in proportion.", "The states at the Fermi level are averaged over about 0.1 eV.", "A label such as V1 counts that element's sites, in the structure's order.", "The formation energy is relative to bcc V, antiferromagnetic bcc Cr and fcc Al.", "Our list of phases has no other structure of this formula, so none was compared.", "r²SCAN puts the magnetic metals Cr, Fe and Co too low in energy beside many of their compounds, so one that has been made can seem unstable, most of all where that element is among its competing phases. In our tests, the formation energies of CoSb, Co₂P, Zr₂Co, HfCo₂, FeGe, FeSi and Cr₃Si lay about 0.1 to 0.2 eV per atom above measured ones, but those of Pt's alloys with Cr or Fe (CrPt₃, FePt, FePt₃ and Fe₃Pt) lay about as far below."], "values": {"formation_energy_eV_per_atom": 0.197, "energy_above_hull_meV_per_atom": 290, "cohesive_energy_eV_per_atom": 3.59, "band_gap_eV": 0.0, "states_at_fermi_level_per_eV_per_atom": 0.61, "unenhanced_sommerfeld_coefficient_mJ_per_K2_per_mol_of_atoms": 1.43, "density_g_per_cm3": 6.66, "volume_Å3_per_atom": 12.39, "magnetic_order": "none", "dimensions_of_bonding": 3, "is_polar": true, "nearest_neighbours_Å": {"Cr–Cr": 2.29, "V–Cr": 2.73, "Cr–Al": 2.76}, "neighbours": {"V1": "12 Cr (3 at 2.74, 3 at 2.76 and 6 at 2.79 Å), 3 Al at 2.88 Å and 1 V at 2.96 Å", "V2": "12 Cr (3 at 2.73, 3 at 2.76 and 6 at 2.78 Å) and 4 V (3 at 2.87 and 1 at 2.96 Å)", "V3": "12 Cr (3 at 2.73, 3 at 2.76 and 6 at 2.77 Å), 3 V at 2.87 Å and 1 Al at 2.90 Å", "Cr1": "6 Cr (3 at 2.37 and 3 at 2.38 Å) and 6 V at 2.76 Å [icosahedron]", "Cr2": "6 Cr (3 at 2.38 and 3 at 2.40 Å), 3 V at 2.76 Å and 3 Al at 2.77 Å [icosahedron]", "Cr3": "6 Cr (2 at 2.29, 2 at 2.38 and 2 at 2.43 Å), 5 V (1 at 2.73, 2 at 2.78 and 2 at 2.79 Å) and 1 Al at 2.77 Å [icosahedron]", "Cr4": "6 Cr at 2.31 to 2.41 Å, 4 V (1 at 2.73, 1 at 2.74 and 2 at 2.77 Å) and 2 Al at 2.76 Å [icosahedron]", "Al": "12 Cr (6 at 2.76 and 6 at 2.77 Å) and 4 V (3 at 2.88 and 1 at 2.90 Å)"}, "lowest_mixture_of_other_formulas": [{"formula": "Cr", "share_of_atoms": 0.667}, {"formula": "V3Al", "space_group": "Fm-3m", "share_of_atoms": 0.333, "formation_energy_eV_per_atom": -0.278, "structure_is_from": "our own calculations"}], "energy_above_that_mixture_meV_per_atom": 290}, "structure": {"cell": {"a": 4.713, "c": 7.728}, "sites": [["V", "1a", 0, 0, 0], ["V", "1a", 0, 0, 0.3826], ["V", "1b", "1/3", "2/3", 0.5018], ["Cr", "1c", "2/3", "1/3", 0.4413], ["Cr", "1c", "2/3", "1/3", 0.944], ["Cr", "3d", 0.4951, 0.5049, 0.1929], ["Cr", "3d", 0.8368, 0.1632, 0.6905], ["Al", "1b", "1/3", "2/3", 0.8775]], "relaxed_in": "r²SCAN", "before_relaxation": {"source": "a guess, made by putting other elements into a known structure and scaling its cell", "space_group": "P3m1", "cell": {"a": 4.933, "c": 8.104}, "sites": [["V", "1a", 0, 0, 0], ["V", "1a", 0, 0, 0.3804], ["V", "1b", "1/3", "2/3", 0.5046], ["Cr", "1c", "2/3", "1/3", 0.4422], ["Cr", "1c", "2/3", "1/3", 0.9415], ["Cr", "3d", 0.4961, 0.5039, 0.19], ["Cr", "3d", 0.8359, 0.1641, 0.6929], ["Al", "1b", "1/3", "2/3", 0.8779]]}}, "notes_on_the_results": {"notes": ["No lower state came from starting with parallel or opposed spins."]}, "run_times": {"relaxation_and_ground_state": ["The learned potential PET-OMat, first guess at the structure, which DFT may not use (12 atoms): 10 s on 4 vCPUs (Intel Xeon).", "r²SCAN single point, 18 runs (12 atoms): from 14 s (288 k-points, light settings) to 82 s (240 k-points, spin-polarised, light settings) on 4 vCPUs (AMD EPYC), summing to 12 min.", "r²SCAN single point, 5 runs (spin-polarised, light settings): from 22 s to 53 s (both of those: 24 atoms, 144 k-points) on 16 vCPUs (AMD EPYC), summing to 2.8 min.", "r²SCAN relaxation, 3 runs (12 atoms, 288 k-points): from 8 s (6 steps) to 40 s (spin-polarised, 10 steps) on 16 vCPUs (AMD EPYC), summing to 76 s.", "r²SCAN single point (12 atoms, 240 k-points, spin-polarised, light settings): 11 min on 4 vCPUs (AMD EPYC).", "r²SCAN single point with band energies (12 atoms, 375 k-points, bands at 190 k-points): 16 s on 16 vCPUs (AMD EPYC).", "Together these used 2.7 vCPU-hours."]}}